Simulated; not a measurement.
{"material": "amorphous Al₀.₉Ba₀.₁O₁.₀₅N₀.₂₆ on 4H-SiC", "family": "amorphous insulators on GaN and silicon carbide", "design": {"channel": "4H-SiC", "host": "Al", "guest": "Ba", "share": 0.1, "nitrogen": 0.2}, "what": "one periodic stack of amorphous Al₀.₉Ba₀.₁O₁.₀₅N₀.₂₆ and 4H-SiC(0001), with two interfaces", "formula": "Al45Ba5C120H24N15O62Si120", "method": "Quenched from the melt with the learned potential PET-MAD, and partly relaxed in r²SCAN with the channel's inner planes held. The barriers use this stack's line-up, HSE06 edges for the channel, and dielectric-dependent PBE0 edges for the vibrating glass. The channel is two mirrored halves, whose backs are capped with hydrogen and face each other across a gap.", "check_against_measurements": {"summary": "Barriers for holes were compared with 18 photoemission values from three groups, mostly of simple oxides on GaN. A change of insulator within one group's values was 0.63 eV off, against 1.03 eV for predicting no change, but among the metal oxides alone it was hardly better than predicting no change. Barriers for electrons failed the same check (1.6 eV off, no better than no change), and oxynitrides, the interface's own dipole and the other properties are unchecked.", "properties": {"barrier for holes": {"bar": "missed, with an error in a change of 0.63 eV, where 0.5 was allowed and predicting no change gives 1.03", "least_change_taken_as_resolved": "0.65 eV"}}, "failed": {"barrier for electrons": "an error in a change of 1.63 eV, against a bar of 0.50 and 1.60 for predicting no change"}}, "known_limit": "Against 12 measured cases on GaN and SiC, ten of this method's conduction edges were within about 0.8 eV, as often high as low. MgO's was about 3 eV too low, and that of an oxide of Al and Ti 1.5 eV too high. So a change in the barrier for electrons between insulators was no better than predicting none.", "caveats": ["By our own rule, a cell is partly crystallised if its cations' strongest Bragg peak is over half a perfect crystal's. Glassy ones have 0.15 to 0.4 of it, and some lie between.", "The hybrid's gaps of these glasses can miss those of real films by about 2 eV either way. Silica's is 9.9 eV against a measured 8.9 (Afanas'ev and Stesmans, 2000), and MgO's barriers on GaN are 2.3 eV for holes and 0.1 for electrons, against a measured 1.2 and 2.8 (Supardan and colleagues, 2019)."], "against_photoemission": "This very pair wasn't compared. In the check's Al₂O₃ on 4H-SiC, the insulator's conduction edge over the channel's valence edge is 0.82 eV below one group's measured value, and the barrier for holes is 0.71 eV above one group's measured value. Nitrogen moves the valence edge, and this design may miss by another amount.", "quench_ps": 13.8, "partly_crystallised": false, "strongest_bragg_peak_of_the_cations": 0.25, "barriers_ev": {"electrons": 1.303, "holes": 0.977}, "r2scan_gap_at_one_k_point_ev": 1.881, "largest_force_left_ev_angstrom": 0.05, "structure_from_learned_potential": {"lattice_angstrom": [[9.228, 5.328, 0.0], [-9.228, 5.328, 0.0], [0.0, 0.0, 46.702]], "sites_fractional": [["Si", 0.0027, 0.5056, 0.5881], ["Si", 0.1666, 0.8357, 0.5859], ["Si", 0.0069, 0.0073, 0.5829], ["Si", 0.17, 0.3373, 0.5861], ["Si", 0.3351, 0.6667, 0.5872], ["Si", 0.3346, 0.1688, 0.5898], ["Si", 0.5, 0.5002, 0.587], ["Si", 0.6715, 0.8403, 0.588], ["Si", 0.5005, 0.0004, 0.5859], ["Si", 0.6645, 0.3346, 0.5868], ["Si", 0.8304, 0.6755, 0.5884], ["Si", 0.8338, 0.1709, 0.5853], ["C", 0.1683, 0.6686, 0.5736], ["C", 0.334, 0.0029, 0.5741], ["C", 0.1736, 0.1735, 0.5725], ["C", 0.3355, 0.5015, 0.573], ["C", 0.502, 0.8344, 0.5736], ["C", 0.4997, 0.334, 0.574], ["C", 0.6647, 0.6697, 0.5743], ["C", 0.8361, 0.0054, 0.5725], ["C", 0.6668, 0.1696, 0.5726], ["C", 0.8332, 0.505, 0.5749], ["C", 0.9993, 0.8347, 0.5725], ["C", 0.0019, 0.338, 0.5741], ["Si", 0.1667, 0.6666, 0.5331], ["Si", 0.3333, 0.0008, 0.5333], ["Si", 0.1689, 0.1684, 0.5325], ["Si", 0.334, 0.5002, 0.5328], ["Si", 0.5003, 0.833, 0.5332], ["Si", 0.4996, 0.3331, 0.5333], ["Si", 0.6663, 0.6671, 0.5334], ["Si", 0.833, 0.0008, 0.5324], ["Si", 0.6665, 0.1672, 0.5325], ["Si", 0.8334, 0.5013, 0.5337], ["Si", 0.9994, 0.8325, 0.5325], ["Si", 0.0003, 0.3344, 0.533], ["C", 0.1667, 0.5, 0.5195], ["C", 0.3333, 0.8333, 0.5195], ["C", 0.1667, 1.0, 0.5195], ["C", 0.3333, 0.3333, 0.5195], ["C", 0.5, 0.6667, 0.5195], ["C", 0.5, 0.1667, 0.5195], ["C", 0.6667, 0.5, 0.5195], ["C", 0.8333, 0.8333, 0.5195], ["C", 0.6667, 1.0, 0.5195], ["C", 0.8333, 0.3333, 0.5195], ["C", 0.0, 0.6667, 0.5195], ["C", 0.0, 0.1667, 0.5195], ["Si", 0.1667, 0.5, 0.479], ["Si", 0.3333, 0.8333, 0.479], ["Si", 0.1667, 1.0, 0.479], ["Si", 0.3333, 0.3333, 0.479], ["Si", 0.5, 0.6667, 0.479], ["Si", 0.5, 0.1667, 0.479], ["Si", 0.6667, 0.5, 0.479], ["Si", 0.8333, 0.8333, 0.479], ["Si", 0.6667, 1.0, 0.479], ["Si", 0.8333, 0.3333, 0.479], ["Si", 0.0, 0.6667, 0.479], ["Si", 0.0, 0.1667, 0.479], ["C", 0.1667, 0.6667, 0.4655], ["C", 0.3333, 0.0, 0.4655], ["C", 0.1667, 0.1667, 0.4655], ["C", 0.3333, 0.5, 0.4655], ["C", 0.5, 0.8333, 0.4655], ["C", 0.5, 0.3333, 0.4655], ["C", 0.6667, 0.6667, 0.4655], ["C", 0.8333, 0.0, 0.4655], ["C", 0.6667, 0.1667, 0.4655], ["C", 0.8333, 0.5, 0.4655], ["C", 0.0, 0.8333, 0.4655], ["C", 0.0, 0.3333, 0.4655], ["Si", 0.1667, 0.6667, 0.425], ["Si", 0.3333, 0.0, 0.425], ["Si", 0.1667, 0.1667, 0.425], ["Si", 0.3333, 0.5, 0.425], ["Si", 0.5, 0.8333, 0.425], ["Si", 0.5, 0.3333, 0.425], ["Si", 0.6667, 0.6667, 0.425], ["Si", 0.8333, 0.0, 0.425], ["Si", 0.6667, 0.1667, 0.425], ["Si", 0.8333, 0.5, 0.425], ["Si", 0.0, 0.8333, 0.425], ["Si", 0.0, 0.3333, 0.425], ["C", 1.0, 0.5, 0.4117], ["C", 0.1667, 0.8333, 0.4117], ["C", 0.0, 0.0, 0.4117], ["C", 0.1667, 0.3333, 0.4117], ["C", 0.3333, 0.6667, 0.4117], ["C", 0.3333, 0.1667, 0.4117], ["C", 0.5, 0.5, 0.4117], ["C", 0.6667, 0.8333, 0.4117], ["C", 0.5, 1.0, 0.4117], ["C", 0.6667, 0.3333, 0.4117], ["C", 0.8333, 0.6667, 0.4117], ["C", 0.8333, 0.1667, 0.4117], ["Si", 1.0, 0.5, 0.3711], ["Si", 0.1667, 0.8333, 0.3711], ["Si", 0.0, 0.0, 0.3711], ["Si", 0.1667, 0.3333, 0.3711], ["Si", 0.3333, 0.6667, 0.3711], ["Si", 0.3333, 0.1667, 0.3711], ["Si", 0.5, 0.5, 0.3711], ["Si", 0.6667, 0.8333, 0.3711], ["Si", 0.5, 1.0, 0.3711], ["Si", 0.6667, 0.3333, 0.3711], ["Si", 0.8333, 0.6667, 0.3711], ["Si", 0.8333, 0.1667, 0.3711], ["C", 0.1667, 0.6667, 0.3576], ["C", 0.3333, 0.0, 0.3576], ["C", 0.1667, 0.1667, 0.3576], ["C", 0.3333, 0.5, 0.3576], ["C", 0.5, 0.8333, 0.3576], ["C", 0.5, 0.3333, 0.3576], ["C", 0.6667, 0.6667, 0.3576], ["C", 0.8333, 0.0, 0.3576], ["C", 0.6667, 0.1667, 0.3576], ["C", 0.8333, 0.5, 0.3576], ["C", 0.0, 0.8333, 0.3576], ["C", 0.0, 0.3333, 0.3576], ["H", 0.1667, 0.6667, 0.3347], ["H", 0.3333, 0.0, 0.3347], ["H", 0.1667, 0.1667, 0.3347], ["H", 0.3333, 0.5, 0.3347], ["H", 0.5, 0.8333, 0.3347], ["H", 0.5, 0.3333, 0.3347], ["H", 0.6667, 0.6667, 0.3347], ["H", 0.8333, 0.0, 0.3347], ["H", 0.6667, 0.1667, 0.3347], ["H", 0.8333, 0.5, 0.3347], ["H", 0.0, 0.8333, 0.3347], ["H", 0.0, 0.3333, 0.3347], ["Si", 0.996, 0.5042, 0.0019], ["Si", 0.1664, 0.8358, 0.9994], ["Si", 0.0027, 0.0039, 0.9973], ["Si", 0.1732, 0.3428, 0.9969], ["Si", 0.3296, 0.6709, 0.0018], ["Si", 0.3327, 0.1734, 0.9998], ["Si", 0.5024, 0.5066, 0.9999], ["Si", 0.666, 0.8336, 0.9981], ["Si", 0.5009, 0.0036, 0.0075], ["Si", 0.6602, 0.3352, 0.0027], ["Si", 0.8327, 0.6677, 0.9988], ["Si", 0.8356, 0.1774, 0.997], ["C", 0.1634, 0.6702, 0.0145], ["C", 0.3339, 0.0059, 0.0131], ["C", 0.1663, 0.1716, 0.0124], ["C", 0.3359, 0.5059, 0.0136], ["C", 0.501, 0.8366, 0.0136], ["C", 0.4952, 0.3371, 0.014], ["C", 0.6679, 0.6704, 0.0132], ["C", 0.8337, 0.0058, 0.0098], ["C", 0.6686, 0.1696, 0.0141], ["C", 0.8292, 0.5012, 0.0148], ["C", 0.9995, 0.8368, 0.0127], ["C", 0.0027, 0.3378, 0.0121], ["Si", 0.1652, 0.6668, 0.0544], ["Si", 0.3325, 0.0011, 0.0546], ["Si", 0.1664, 0.1679, 0.0532], ["Si", 0.3334, 0.5002, 0.0538], ["Si", 0.5007, 0.8332, 0.0547], ["Si", 0.4985, 0.3345, 0.0543], ["Si", 0.6672, 0.6673, 0.0536], ["Si", 0.8342, 0.0013, 0.0524], ["Si", 0.6682, 0.1673, 0.0549], ["Si", 0.8329, 0.5011, 0.0545], ["Si", 0.9994, 0.8337, 0.0532], ["Si", 0.001, 0.3336, 0.0532], ["C", 0.1667, 0.5, 0.0673], ["C", 0.3333, 0.8333, 0.0673], ["C", 0.1667, 1.0, 0.0673], ["C", 0.3333, 0.3333, 0.0673], ["C", 0.5, 0.6667, 0.0673], ["C", 0.5, 0.1667, 0.0673], ["C", 0.6667, 0.5, 0.0673], ["C", 0.8333, 0.8333, 0.0673], ["C", 0.6667, 1.0, 0.0673], ["C", 0.8333, 0.3333, 0.0673], ["C", 0.0, 0.6667, 0.0673], ["C", 0.0, 0.1667, 0.0673], ["Si", 0.1667, 0.5, 0.1078], ["Si", 0.3333, 0.8333, 0.1078], ["Si", 0.1667, 1.0, 0.1078], ["Si", 0.3333, 0.3333, 0.1078], ["Si", 0.5, 0.6667, 0.1078], ["Si", 0.5, 0.1667, 0.1078], ["Si", 0.6667, 0.5, 0.1078], ["Si", 0.8333, 0.8333, 0.1078], ["Si", 0.6667, 1.0, 0.1078], ["Si", 0.8333, 0.3333, 0.1078], ["Si", 0.0, 0.6667, 0.1078], ["Si", 0.0, 0.1667, 0.1078], ["C", 0.1667, 0.6667, 0.1213], ["C", 0.3333, 0.0, 0.1213], ["C", 0.1667, 0.1667, 0.1213], ["C", 0.3333, 0.5, 0.1213], ["C", 0.5, 0.8333, 0.1213], ["C", 0.5, 0.3333, 0.1213], ["C", 0.6667, 0.6667, 0.1213], ["C", 0.8333, 0.0, 0.1213], ["C", 0.6667, 0.1667, 0.1213], ["C", 0.8333, 0.5, 0.1213], ["C", 0.0, 0.8333, 0.1213], ["C", 0.0, 0.3333, 0.1213], ["Si", 0.1667, 0.6667, 0.1618], ["Si", 0.3333, 0.0, 0.1618], ["Si", 0.1667, 0.1667, 0.1618], ["Si", 0.3333, 0.5, 0.1618], ["Si", 0.5, 0.8333, 0.1618], ["Si", 0.5, 0.3333, 0.1618], ["Si", 0.6667, 0.6667, 0.1618], ["Si", 0.8333, 0.0, 0.1618], ["Si", 0.6667, 0.1667, 0.1618], ["Si", 0.8333, 0.5, 0.1618], ["Si", 0.0, 0.8333, 0.1618], ["Si", 0.0, 0.3333, 0.1618], ["C", 1.0, 0.5, 0.1751], ["C", 0.1667, 0.8333, 0.1751], ["C", 0.0, 0.0, 0.1751], ["C", 0.1667, 0.3333, 0.1751], ["C", 0.3333, 0.6667, 0.1751], ["C", 0.3333, 0.1667, 0.1751], ["C", 0.5, 0.5, 0.1751], ["C", 0.6667, 0.8333, 0.1751], ["C", 0.5, 1.0, 0.1751], ["C", 0.6667, 0.3333, 0.1751], ["C", 0.8333, 0.6667, 0.1751], ["C", 0.8333, 0.1667, 0.1751], ["Si", 1.0, 0.5, 0.2157], ["Si", 0.1667, 0.8333, 0.2157], ["Si", 0.0, 0.0, 0.2157], ["Si", 0.1667, 0.3333, 0.2157], ["Si", 0.3333, 0.6667, 0.2157], ["Si", 0.3333, 0.1667, 0.2157], ["Si", 0.5, 0.5, 0.2157], ["Si", 0.6667, 0.8333, 0.2157], ["Si", 0.5, 1.0, 0.2157], ["Si", 0.6667, 0.3333, 0.2157], ["Si", 0.8333, 0.6667, 0.2157], ["Si", 0.8333, 0.1667, 0.2157], ["C", 0.1667, 0.6667, 0.2292], ["C", 0.3333, 0.0, 0.2292], ["C", 0.1667, 0.1667, 0.2292], ["C", 0.3333, 0.5, 0.2292], ["C", 0.5, 0.8333, 0.2292], ["C", 0.5, 0.3333, 0.2292], ["C", 0.6667, 0.6667, 0.2292], ["C", 0.8333, 0.0, 0.2292], ["C", 0.6667, 0.1667, 0.2292], ["C", 0.8333, 0.5, 0.2292], ["C", 0.0, 0.8333, 0.2292], ["C", 0.0, 0.3333, 0.2292], ["H", 0.1667, 0.6667, 0.2521], ["H", 0.3333, 0.0, 0.2521], ["H", 0.1667, 0.1667, 0.2521], ["H", 0.3333, 0.5, 0.2521], ["H", 0.5, 0.8333, 0.2521], ["H", 0.5, 0.3333, 0.2521], ["H", 0.6667, 0.6667, 0.2521], ["H", 0.8333, 0.0, 0.2521], ["H", 0.6667, 0.1667, 0.2521], ["H", 0.8333, 0.5, 0.2521], ["H", 0.0, 0.8333, 0.2521], ["H", 0.0, 0.3333, 0.2521], ["Al", 0.7739, 0.1815, 0.6966], ["O", 0.1321, 0.1774, 0.8633], ["O", 0.3075, 0.3364, 0.6656], ["Al", 0.0812, 0.5786, 0.8894], ["O", 0.64, 0.4693, 0.6679], ["O", 0.6547, 0.0572, 0.6718], ["O", 0.4155, 0.7785, 0.7092], ["O", 0.5129, 0.9982, 0.6208], ["O", 0.53, 0.6908, 0.7987], ["Al", 0.9207, 0.9738, 0.6953], ["O", 0.4994, 0.5657, 0.8571], ["O", 0.7296, 0.612, 0.8172], ["Al", 0.3916, 0.6196, 0.6955], ["Al", 0.8693, 0.0872, 0.7548], ["Al", 0.745, 0.4259, 0.6941], ["Al", 0.8473, 0.5508, 0.8065], ["O", 0.8445, 0.4194, 0.8283], ["N", 0.8368, 0.7037, 0.6262], ["N", 0.6835, 0.2609, 0.719], ["Al", 0.4613, 0.0598, 0.846], ["Al", 0.2375, 0.3009, 0.7689], ["Al", 0.1868, 0.012, 0.734], ["Al", 0.1641, 0.1802, 0.6411], ["O", 0.3105, 0.2425, 0.7983], ["O", 0.7681, 0.4297, 0.9208], ["O", 0.6462, 0.3187, 0.9689], ["Al", 0.6655, 0.0066, 0.6375], ["O", 0.9505, 0.4005, 0.8799], ["O", 0.1521, 0.8244, 0.6209], ["O", 0.5039, 0.5011, 0.9637], ["O", 0.8462, 0.9186, 0.7671], ["O", 0.7967, 0.1915, 0.7666], ["N", 0.9867, 0.506, 0.6257], ["Al", 0.6227, 0.6874, 0.8302], ["O", 0.2653, 0.4742, 0.7752], ["O", 0.1783, 0.34, 0.6219], ["N", 0.6997, 0.8665, 0.6244], ["Al", 0.0807, 0.8474, 0.8894], ["O", 0.7383, 0.9776, 0.8977], ["Al", 0.0553, 0.5156, 0.6658], ["O", 0.2709, 0.7015, 0.8176], ["N", 0.7056, 0.6741, 0.9105], ["O", 0.0254, 0.0226, 0.6176], ["N", 0.1773, 0.8442, 0.9635], ["N", 0.3465, 0.3476, 0.9061], ["O", 0.7716, 0.4509, 0.7734], ["O", 0.1236, 0.6977, 0.7244], ["Al", 0.7648, 0.8289, 0.8872], ["O", 0.3128, 0.7656, 0.7679], ["Al", 0.0206, 0.9902, 0.7828], ["Al", 0.4787, 0.3331, 0.6474], ["Al", 0.331, 0.5085, 0.6436], ["N", 0.0051, 0.6929, 0.9128], ["Ba", 0.3409, 0.9374, 0.6628], ["N", 0.8714, 0.363, 0.6758], ["O", 0.9571, 0.9021, 0.8773], ["O", 0.0497, 0.0204, 0.8196], ["Al", 0.3831, 0.525, 0.8866], ["O", 0.271, 0.218, 0.735], ["O", 0.8322, 0.2134, 0.9625], ["N", 0.7308, 0.8615, 0.8485], ["Al", 0.6761, 0.9953, 0.8626], ["Al", 0.2708, 0.5434, 0.9434], ["O", 0.1947, 0.018, 0.91], ["O", 0.4371, 0.2294, 0.6914], ["Al", 0.9364, 0.014, 0.8487], ["O", 0.8254, 0.584, 0.714], ["Ba", 0.673, 0.6401, 0.7581], ["Al", 0.3046, 0.7394, 0.8542], ["Al", 0.9915, 0.6821, 0.6355], ["Al", 0.8213, 0.6159, 0.9269], ["Al", 0.997, 0.728, 0.7064], ["O", 0.3256, 0.1725, 0.9632], ["O", 0.6447, 0.8111, 0.9641], ["O", 0.873, 0.1425, 0.8495], ["O", 0.0069, 0.0779, 0.6646], ["O", 0.3299, 0.6459, 0.6215], ["N", 0.1775, 0.9663, 0.7719], ["Al", 0.5906, 0.6714, 0.9391], ["Al", 0.8023, 0.3587, 0.9507], ["O", 0.025, 0.6825, 0.7952], ["O", 0.8172, 0.1768, 0.6215], ["O", 0.3403, 0.987, 0.7226], ["O", 0.0437, 0.6805, 0.6713], ["O", 0.5019, 0.1925, 0.7615], ["Al", 0.2269, 0.1608, 0.8332], ["Al", 0.0942, 0.673, 0.9443], ["O", 0.4113, 0.4975, 0.7178], ["O", 0.8255, 0.6561, 0.9644], ["O", 0.6516, 0.1615, 0.8555], ["O", 0.8581, 0.0854, 0.7153], ["Al", 0.8201, 0.3342, 0.6375], ["N", 0.0338, 0.9135, 0.7117], ["Al", 0.1727, 0.9977, 0.9479], ["O", 0.0256, 0.011, 0.9624], ["Al", 0.6642, 0.6487, 0.6543], ["O", 0.4944, 0.6307, 0.6653], ["O", 0.9764, 0.5099, 0.9666], ["O", 0.7972, 0.8148, 0.6741], ["Al", 0.2127, 0.8139, 0.7949], ["O", 0.4951, 0.4902, 0.6232], ["O", 0.3725, 0.9953, 0.8107], ["Al", 0.8477, 0.2942, 0.8509], ["Al", 0.8771, 0.9028, 0.6399], ["Ba", 0.0324, 0.4893, 0.7602], ["O", 0.4691, 0.9033, 0.8585], ["Ba", 0.9807, 0.2058, 0.913], ["Al", 0.3499, 0.3277, 0.7027], ["O", 0.2226, 0.5327, 0.6738], ["N", 0.3314, 0.1748, 0.6268], ["O", 0.2569, 0.5824, 0.8741], ["O", 0.1414, 0.5579, 0.9241], ["Al", 0.355, 0.1086, 0.7855], ["Al", 0.3579, 0.6516, 0.791], ["Al", 0.2697, 0.1778, 0.8867], ["Ba", 0.6335, 0.4212, 0.8713], ["Al", 0.6972, 0.2767, 0.7596], ["O", 0.4251, 0.6195, 0.921], ["Al", 0.4875, 0.1673, 0.7222], ["Al", 0.352, 0.3409, 0.9451], ["N", 0.2019, 0.3628, 0.9605], ["Al", 0.3062, 0.8069, 0.7318], ["O", 0.161, 0.7627, 0.8679], ["O", 0.66, 0.3257, 0.6228], ["O", 0.0521, 0.1712, 0.7687], ["O", 0.32, 0.6803, 0.9678], ["N", 0.3645, 0.1528, 0.8562]]}, "structure_after_r2scan": {"lattice_angstrom": [[9.228, 5.328, 0.0], [-9.228, 5.328, 0.0], [0.0, 0.0, 46.702]], "sites_fractional": [["Si", 0.0021, 0.501, 0.5881], ["Si", 0.1661, 0.8316, 0.5861], ["Si", 0.0063, 0.004, 0.5831], ["Si", 0.1697, 0.3328, 0.5864], ["Si", 0.3354, 0.6626, 0.5875], ["Si", 0.3341, 0.1633, 0.5892], ["Si", 0.4996, 0.4963, 0.5864], ["Si", 0.6719, 0.8374, 0.5882], ["Si", 0.4999, 0.9962, 0.5861], ["Si", 0.6641, 0.3306, 0.5864], ["Si", 0.8302, 0.6712, 0.5885], ["Si", 0.8331, 0.1669, 0.5852], ["C", 0.1685, 0.6652, 0.5738], ["C", 0.3336, 0.9983, 0.574], ["C", 0.1728, 0.1697, 0.5724], ["C", 0.3347, 0.4977, 0.5729], ["C", 0.5016, 0.8309, 0.5737], ["C", 0.4997, 0.3305, 0.5736], ["C", 0.6647, 0.6664, 0.5743], ["C", 0.8362, 0.0026, 0.5724], ["C", 0.6661, 0.1659, 0.5726], ["C", 0.8332, 0.5014, 0.5749], ["C", 0.9991, 0.8318, 0.5726], ["C", 0.0018, 0.3342, 0.5742], ["Si", 0.1669, 0.6661, 0.5332], ["Si", 0.3332, 0.9998, 0.5332], ["Si", 0.1687, 0.1679, 0.5325], ["Si", 0.3337, 0.4995, 0.5328], ["Si", 0.5002, 0.8323, 0.5333], ["Si", 0.4995, 0.3323, 0.5331], ["Si", 0.6663, 0.6667, 0.5334], ["Si", 0.8332, 0.0004, 0.5324], ["Si", 0.6662, 0.1665, 0.5325], ["Si", 0.8333, 0.5008, 0.5336], ["Si", 0.9993, 0.8321, 0.5326], ["Si", 0.0005, 0.3337, 0.5331], ["C", 0.1667, 0.5, 0.5195], ["C", 0.3333, 0.8333, 0.5195], ["C", 0.1667, 1.0, 0.5195], ["C", 0.3333, 0.3333, 0.5195], ["C", 0.5, 0.6667, 0.5195], ["C", 0.5, 0.1667, 0.5195], ["C", 0.6667, 0.5, 0.5195], ["C", 0.8333, 0.8333, 0.5195], ["C", 0.6667, 1.0, 0.5195], ["C", 0.8333, 0.3333, 0.5195], ["C", 0.0, 0.6667, 0.5195], ["C", 0.0, 0.1667, 0.5195], ["Si", 0.1667, 0.5, 0.479], ["Si", 0.3333, 0.8333, 0.479], ["Si", 0.1667, 1.0, 0.479], ["Si", 0.3333, 0.3333, 0.479], ["Si", 0.5, 0.6667, 0.479], ["Si", 0.5, 0.1667, 0.479], ["Si", 0.6667, 0.5, 0.479], ["Si", 0.8333, 0.8333, 0.479], ["Si", 0.6667, 1.0, 0.479], ["Si", 0.8333, 0.3333, 0.479], ["Si", 0.0, 0.6667, 0.479], ["Si", 0.0, 0.1667, 0.479], ["C", 0.1667, 0.6667, 0.4655], ["C", 0.3333, 0.0, 0.4655], ["C", 0.1667, 0.1667, 0.4655], ["C", 0.3333, 0.5, 0.4655], ["C", 0.5, 0.8333, 0.4655], ["C", 0.5, 0.3333, 0.4655], ["C", 0.6667, 0.6667, 0.4655], ["C", 0.8333, 0.0, 0.4655], ["C", 0.6667, 0.1667, 0.4655], ["C", 0.8333, 0.5, 0.4655], ["C", 0.0, 0.8333, 0.4655], ["C", 0.0, 0.3333, 0.4655], ["Si", 0.1667, 0.6667, 0.425], ["Si", 0.3333, 0.0, 0.425], ["Si", 0.1667, 0.1667, 0.425], ["Si", 0.3333, 0.5, 0.425], ["Si", 0.5, 0.8333, 0.425], ["Si", 0.5, 0.3333, 0.425], ["Si", 0.6667, 0.6667, 0.425], ["Si", 0.8333, 0.0, 0.425], ["Si", 0.6667, 0.1667, 0.425], ["Si", 0.8333, 0.5, 0.425], ["Si", 0.0, 0.8333, 0.425], ["Si", 0.0, 0.3333, 0.425], ["C", 1.0, 0.5, 0.4117], ["C", 0.1667, 0.8333, 0.4117], ["C", 0.0, 0.0, 0.4117], ["C", 0.1667, 0.3333, 0.4117], ["C", 0.3333, 0.6667, 0.4117], ["C", 0.3333, 0.1667, 0.4117], ["C", 0.5, 0.5, 0.4117], ["C", 0.6667, 0.8333, 0.4117], ["C", 0.5, 1.0, 0.4117], ["C", 0.6667, 0.3333, 0.4117], ["C", 0.8333, 0.6667, 0.4117], ["C", 0.8333, 0.1667, 0.4117], ["Si", 1.0, 0.5, 0.3711], ["Si", 0.1667, 0.8333, 0.3711], ["Si", 0.0, 0.0, 0.3711], ["Si", 0.1667, 0.3333, 0.3711], ["Si", 0.3333, 0.6667, 0.3711], ["Si", 0.3333, 0.1667, 0.3711], ["Si", 0.5, 0.5, 0.3711], ["Si", 0.6667, 0.8333, 0.3711], ["Si", 0.5, 1.0, 0.3711], ["Si", 0.6667, 0.3333, 0.3711], ["Si", 0.8333, 0.6667, 0.3711], ["Si", 0.8333, 0.1667, 0.3711], ["C", 0.1667, 0.6667, 0.3576], ["C", 0.3333, 0.0, 0.3576], ["C", 0.1667, 0.1667, 0.3576], ["C", 0.3333, 0.5, 0.3576], ["C", 0.5, 0.8333, 0.3576], ["C", 0.5, 0.3333, 0.3576], ["C", 0.6667, 0.6667, 0.3576], ["C", 0.8333, 0.0, 0.3576], ["C", 0.6667, 0.1667, 0.3576], ["C", 0.8333, 0.5, 0.3576], ["C", 0.0, 0.8333, 0.3576], ["C", 0.0, 0.3333, 0.3576], ["H", 0.1667, 0.6667, 0.3347], ["H", 0.3333, 0.0, 0.3347], ["H", 0.1667, 0.1667, 0.3347], ["H", 0.3333, 0.5, 0.3347], ["H", 0.5, 0.8333, 0.3347], ["H", 0.5, 0.3333, 0.3347], ["H", 0.6667, 0.6667, 0.3347], ["H", 0.8333, 0.0, 0.3347], ["H", 0.6667, 0.1667, 0.3347], ["H", 0.8333, 0.5, 0.3347], ["H", 0.0, 0.8333, 0.3347], ["H", 0.0, 0.3333, 0.3347], ["Si", 0.9945, 0.4993, 0.0021], ["Si", 0.1649, 0.8302, 0.9996], ["Si", 0.0019, 0.9991, 0.9974], ["Si", 0.1727, 0.337, 0.997], ["Si", 0.3262, 0.6653, 0.0013], ["Si", 0.3315, 0.1674, 0.0002], ["Si", 0.5016, 0.5017, 0.0], ["Si", 0.6639, 0.8279, 0.9977], ["Si", 0.4996, 0.0001, 0.0073], ["Si", 0.6596, 0.3311, 0.0026], ["Si", 0.8315, 0.6633, 0.9988], ["Si", 0.8346, 0.1719, 0.9974], ["C", 0.162, 0.6655, 0.0148], ["C", 0.3324, 0.0011, 0.0135], ["C", 0.1653, 0.1668, 0.0126], ["C", 0.3353, 0.5025, 0.0134], ["C", 0.4988, 0.8322, 0.013], ["C", 0.4945, 0.3327, 0.0141], ["C", 0.6671, 0.6664, 0.0132], ["C", 0.8322, 0.0006, 0.0097], ["C", 0.6675, 0.1655, 0.0143], ["C", 0.8284, 0.4976, 0.0149], ["C", 0.9982, 0.8325, 0.0128], ["C", 0.002, 0.3336, 0.0122], ["Si", 0.1649, 0.6659, 0.0544], ["Si", 0.3324, 0.0004, 0.0546], ["Si", 0.1661, 0.1671, 0.0531], ["Si", 0.3332, 0.4998, 0.0536], ["Si", 0.5003, 0.8326, 0.0544], ["Si", 0.4984, 0.3337, 0.0542], ["Si", 0.6671, 0.6667, 0.0535], ["Si", 0.8338, 0.0002, 0.0523], ["Si", 0.6678, 0.1666, 0.0548], ["Si", 0.8326, 0.5004, 0.0544], ["Si", 0.999, 0.8328, 0.0531], ["Si", 0.001, 0.3328, 0.0531], ["C", 0.1667, 0.5, 0.0673], ["C", 0.3333, 0.8333, 0.0673], ["C", 0.1667, 1.0, 0.0673], ["C", 0.3333, 0.3333, 0.0673], ["C", 0.5, 0.6667, 0.0673], ["C", 0.5, 0.1667, 0.0673], ["C", 0.6667, 0.5, 0.0673], ["C", 0.8333, 0.8333, 0.0673], ["C", 0.6667, 1.0, 0.0673], ["C", 0.8333, 0.3333, 0.0673], ["C", 0.0, 0.6667, 0.0673], ["C", 0.0, 0.1667, 0.0673], ["Si", 0.1667, 0.5, 0.1078], ["Si", 0.3333, 0.8333, 0.1078], ["Si", 0.1667, 1.0, 0.1078], ["Si", 0.3333, 0.3333, 0.1078], ["Si", 0.5, 0.6667, 0.1078], ["Si", 0.5, 0.1667, 0.1078], ["Si", 0.6667, 0.5, 0.1078], ["Si", 0.8333, 0.8333, 0.1078], ["Si", 0.6667, 1.0, 0.1078], ["Si", 0.8333, 0.3333, 0.1078], ["Si", 0.0, 0.6667, 0.1078], ["Si", 0.0, 0.1667, 0.1078], ["C", 0.1667, 0.6667, 0.1213], ["C", 0.3333, 0.0, 0.1213], ["C", 0.1667, 0.1667, 0.1213], ["C", 0.3333, 0.5, 0.1213], ["C", 0.5, 0.8333, 0.1213], ["C", 0.5, 0.3333, 0.1213], ["C", 0.6667, 0.6667, 0.1213], ["C", 0.8333, 0.0, 0.1213], ["C", 0.6667, 0.1667, 0.1213], ["C", 0.8333, 0.5, 0.1213], ["C", 0.0, 0.8333, 0.1213], ["C", 0.0, 0.3333, 0.1213], ["Si", 0.1667, 0.6667, 0.1618], ["Si", 0.3333, 0.0, 0.1618], ["Si", 0.1667, 0.1667, 0.1618], ["Si", 0.3333, 0.5, 0.1618], ["Si", 0.5, 0.8333, 0.1618], ["Si", 0.5, 0.3333, 0.1618], ["Si", 0.6667, 0.6667, 0.1618], ["Si", 0.8333, 0.0, 0.1618], ["Si", 0.6667, 0.1667, 0.1618], ["Si", 0.8333, 0.5, 0.1618], ["Si", 0.0, 0.8333, 0.1618], ["Si", 0.0, 0.3333, 0.1618], ["C", 1.0, 0.5, 0.1751], ["C", 0.1667, 0.8333, 0.1751], ["C", 0.0, 0.0, 0.1751], ["C", 0.1667, 0.3333, 0.1751], ["C", 0.3333, 0.6667, 0.1751], ["C", 0.3333, 0.1667, 0.1751], ["C", 0.5, 0.5, 0.1751], ["C", 0.6667, 0.8333, 0.1751], ["C", 0.5, 1.0, 0.1751], ["C", 0.6667, 0.3333, 0.1751], ["C", 0.8333, 0.6667, 0.1751], ["C", 0.8333, 0.1667, 0.1751], ["Si", 1.0, 0.5, 0.2157], ["Si", 0.1667, 0.8333, 0.2157], ["Si", 0.0, 0.0, 0.2157], ["Si", 0.1667, 0.3333, 0.2157], ["Si", 0.3333, 0.6667, 0.2157], ["Si", 0.3333, 0.1667, 0.2157], ["Si", 0.5, 0.5, 0.2157], ["Si", 0.6667, 0.8333, 0.2157], ["Si", 0.5, 1.0, 0.2157], ["Si", 0.6667, 0.3333, 0.2157], ["Si", 0.8333, 0.6667, 0.2157], ["Si", 0.8333, 0.1667, 0.2157], ["C", 0.1667, 0.6667, 0.2292], ["C", 0.3333, 0.0, 0.2292], ["C", 0.1667, 0.1667, 0.2292], ["C", 0.3333, 0.5, 0.2292], ["C", 0.5, 0.8333, 0.2292], ["C", 0.5, 0.3333, 0.2292], ["C", 0.6667, 0.6667, 0.2292], ["C", 0.8333, 0.0, 0.2292], ["C", 0.6667, 0.1667, 0.2292], ["C", 0.8333, 0.5, 0.2292], ["C", 0.0, 0.8333, 0.2292], ["C", 0.0, 0.3333, 0.2292], ["H", 0.1667, 0.6667, 0.2521], ["H", 0.3333, 0.0, 0.2521], ["H", 0.1667, 0.1667, 0.2521], ["H", 0.3333, 0.5, 0.2521], ["H", 0.5, 0.8333, 0.2521], ["H", 0.5, 0.3333, 0.2521], ["H", 0.6667, 0.6667, 0.2521], ["H", 0.8333, 0.0, 0.2521], ["H", 0.6667, 0.1667, 0.2521], ["H", 0.8333, 0.5, 0.2521], ["H", 0.0, 0.8333, 0.2521], ["H", 0.0, 0.3333, 0.2521], ["Al", 0.7794, 0.1679, 0.697], ["O", 0.1332, 0.1555, 0.8633], ["O", 0.3149, 0.3234, 0.6657], ["Al", 0.0777, 0.5572, 0.8898], ["O", 0.6404, 0.4552, 0.6679], ["O", 0.6564, 0.047, 0.6722], ["O", 0.4183, 0.7578, 0.7103], ["O", 0.5126, 0.9933, 0.621], ["O", 0.5305, 0.6674, 0.7989], ["Al", 0.929, 0.9607, 0.6958], ["O", 0.4997, 0.5445, 0.8575], ["O", 0.7271, 0.5856, 0.818], ["Al", 0.3947, 0.6014, 0.6957], ["Al", 0.8723, 0.0651, 0.7554], ["Al", 0.7444, 0.4087, 0.6948], ["Al", 0.8463, 0.5274, 0.807], ["O", 0.8416, 0.3944, 0.8285], ["N", 0.8359, 0.6957, 0.6265], ["N", 0.6897, 0.2453, 0.7199], ["Al", 0.4588, 0.0335, 0.8467], ["Al", 0.2398, 0.2769, 0.7694], ["Al", 0.1923, 0.994, 0.7342], ["Al", 0.1691, 0.1731, 0.6415], ["O", 0.3112, 0.2164, 0.7988], ["O", 0.7692, 0.4182, 0.9208], ["O", 0.6475, 0.3124, 0.9688], ["Al", 0.6651, 0.0008, 0.6376], ["O", 0.9461, 0.378, 0.8803], ["O", 0.15, 0.8173, 0.6211], ["O", 0.5039, 0.4926, 0.9639], ["O", 0.8482, 0.895, 0.7671], ["O", 0.8003, 0.1694, 0.7674], ["N", 0.9849, 0.4986, 0.6257], ["Al", 0.6224, 0.6641, 0.8304], ["O", 0.2671, 0.4496, 0.7756], ["O", 0.1812, 0.3331, 0.6223], ["N", 0.7023, 0.8644, 0.6243], ["Al", 0.0837, 0.8296, 0.8895], ["O", 0.7382, 0.9554, 0.8973], ["Al", 0.0577, 0.5041, 0.6655], ["O", 0.2676, 0.6728, 0.8179], ["N", 0.7057, 0.6568, 0.9106], ["O", 0.0246, 0.0177, 0.6177], ["N", 0.1773, 0.8356, 0.9638], ["N", 0.3468, 0.3299, 0.9064], ["O", 0.7731, 0.429, 0.7737], ["O", 0.1229, 0.673, 0.7247], ["Al", 0.7654, 0.8081, 0.8866], ["O", 0.3114, 0.7403, 0.7683], ["Al", 0.0225, 0.9651, 0.7829], ["Al", 0.486, 0.3274, 0.6445], ["Al", 0.3363, 0.4999, 0.6432], ["N", 0.0093, 0.6777, 0.9135], ["Ba", 0.3386, 0.933, 0.6632], ["N", 0.8726, 0.351, 0.6758], ["O", 0.9572, 0.8788, 0.877], ["O", 0.0508, 0.996, 0.8198], ["Al", 0.3838, 0.5053, 0.8869], ["O", 0.2753, 0.1999, 0.7355], ["O", 0.831, 0.2038, 0.9627], ["N", 0.7326, 0.8398, 0.8479], ["Al", 0.6759, 0.9716, 0.8621], ["Al", 0.271, 0.5291, 0.943], ["O", 0.1933, 0.0016, 0.9103], ["O", 0.4427, 0.2095, 0.6931], ["Al", 0.9379, 0.9927, 0.8487], ["O", 0.8246, 0.5695, 0.7138], ["Ba", 0.6716, 0.6158, 0.7583], ["Al", 0.3023, 0.713, 0.8543], ["Al", 0.9916, 0.6744, 0.6361], ["Al", 0.8251, 0.6046, 0.9273], ["Al", 0.9997, 0.7096, 0.7071], ["O", 0.3251, 0.1619, 0.9637], ["O", 0.6406, 0.8011, 0.9638], ["O", 0.8744, 0.1211, 0.8494], ["O", 0.0144, 0.0675, 0.6653], ["O", 0.3326, 0.639, 0.6218], ["N", 0.1789, 0.9414, 0.7718], ["Al", 0.5934, 0.6605, 0.939], ["Al", 0.8034, 0.3498, 0.9508], ["O", 0.0236, 0.6596, 0.796], ["O", 0.8149, 0.1722, 0.6214], ["O", 0.344, 0.9652, 0.7231], ["O", 0.0465, 0.669, 0.6714], ["O", 0.5048, 0.1654, 0.7625], ["Al", 0.2272, 0.1352, 0.8336], ["Al", 0.1045, 0.6624, 0.9448], ["O", 0.4163, 0.4793, 0.7176], ["O", 0.8221, 0.6491, 0.9645], ["O", 0.6502, 0.136, 0.8555], ["O", 0.8643, 0.0711, 0.7157], ["Al", 0.8181, 0.3281, 0.6377], ["N", 0.0417, 0.8971, 0.7113], ["Al", 0.1719, 0.9871, 0.948], ["O", 0.026, 0.0038, 0.9625], ["Al", 0.6711, 0.6373, 0.6561], ["O", 0.4994, 0.6186, 0.6654], ["O", 0.9751, 0.5024, 0.9668], ["O", 0.8003, 0.8062, 0.6744], ["Al", 0.2115, 0.7892, 0.7954], ["O", 0.4929, 0.4808, 0.6224], ["O", 0.3686, 0.9676, 0.8116], ["Al", 0.8464, 0.2706, 0.8511], ["Al", 0.8768, 0.8961, 0.6401], ["Ba", 0.0337, 0.4655, 0.7616], ["O", 0.4676, 0.8769, 0.8588], ["Ba", 0.9758, 0.183, 0.9136], ["Al", 0.3571, 0.3093, 0.7029], ["O", 0.2248, 0.5178, 0.6734], ["N", 0.3328, 0.1666, 0.6261], ["O", 0.2538, 0.5571, 0.8745], ["O", 0.1376, 0.5369, 0.9242], ["Al", 0.3556, 0.0825, 0.786], ["Al", 0.3579, 0.6272, 0.7913], ["Al", 0.2717, 0.1602, 0.8869], ["Ba", 0.6368, 0.4013, 0.8712], ["Al", 0.7, 0.254, 0.7606], ["O", 0.426, 0.6046, 0.921], ["Al", 0.493, 0.1447, 0.7232], ["Al", 0.3536, 0.3289, 0.9454], ["N", 0.2043, 0.3518, 0.9608], ["Al", 0.3057, 0.7838, 0.7322], ["O", 0.1601, 0.7396, 0.8681], ["O", 0.657, 0.3204, 0.6226], ["O", 0.0548, 0.1465, 0.7691], ["O", 0.3048, 0.6651, 0.9672], ["N", 0.3652, 0.1297, 0.8569]]}, "definitions": "The barrier for holes is the channel's valence edge less the insulator's, and that for electrons is the insulator's conduction edge less the channel's. By our own rule, the glass's valence edge passes over one filled level for every 20 anions, which in oxides usually puts it 0.2 to 0.7 eV under the highest, and with nitrogen can put it further. Its conduction edge passes over up to as many empty levels that are spread over fewer than ten atoms.", "run_times": ["r²SCAN and HSE06 on the channel's crystal (8 atoms): 8 s on 16 vCPUs (Intel Xeon).", "melt, quench and vibrations of the glass with PET-MAD, 6 runs (123 atoms): 1,304 to 2,643 s each on 4 vCPUs (AMD EPYC, Intel Xeon).", "r²SCAN relaxation of the glass in the DFT code, 6 runs (123 atoms): 203 to 426 s each on 16 vCPUs (AMD EPYC, Intel Xeon).", "levels of the glass in the DFT code, once with HSE06 and twice with dielectric-dependent PBE0, 6 runs (123 atoms): 145 to 244 s each on 16 vCPUs (AMD EPYC).", "melt and quench of the insulator on the channel with PET-MAD, 10 runs (295 atoms): 1,036 to 1,974 s each on 16 vCPUs (AMD EPYC, Intel Xeon).", "r²SCAN relaxation of the stack in the DFT code, 10 runs (391 atoms): 202 to 353 s each on 16 vCPUs (AMD EPYC, Intel Xeon)."]}